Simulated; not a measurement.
{"formula": "Ga2SbAs", "space_group": "P-4m2", "property": "barrier to an ion's migration", "of": {"ion": "Ga", "charge": 3, "mechanism": "interstitial", "path": "the easiest"}, "method": {"name": "r²SCAN+rVV10 in a supercell, on paths from nudged elastic bands in the learned potential PET-MAD", "program": "The DFT code, with UPET 0.3.1 and ASE 3.30 for the paths", "known_error": "For insulators' own interstitials we have compared only four barriers with measurements, and plain r²SCAN was 0.2 to 0.4 eV too low for F in three fluorites, and 0.06 for Ag in AgBr."}, "notes": ["The values leave out spin–orbit coupling.", "The remaining notes are on the crystal's structure and ground state.", "The ground state's two gaps alone don't show whether spin–orbit coupling has inverted the bands.", "With spin–orbit coupling a gap in r²SCAN+rVV10 is usually too narrow, unless the bands are inverted, so it needn't be nearer the real one than the gap without."], "caution": "Some of these results are doubtful; see the notes after them.", "values": {"barrier_eV": null}, "structure": {"cell": {"a": 4.157, "c": 5.88}, "sites": [["Ga", "2g", 0, 0.5, 0.2672], ["Sb", "1a", 0, 0, 0], ["As", "1c", 0.5, 0.5, 0.5]], "relaxed_in": "r²SCAN+rVV10", "starting_structure": "an ordered model of a disordered alloy, made by putting other elements into a structure from the Materials Project or the Crystallography Open Database and relaxing it with the learned potential PET-OMat"}, "ground_state": {"method": "r²SCAN+rVV10", "program": "dft", "energy_above_hull_meV_per_atom": 35, "magnetic_order": "none"}, "notes_on_the_results": {"notes": ["No barrier is given, since with the charge of Ga as a simple ion, the supercell of one of the interstitial's forms has no gap left, so either that isn't its charge or the supercell is too small.", "The search ran in the learned potential PET-MAD, in a supercell of 64 atoms that repeats every 11.8 Å, with the crystal's lattice held. The interstitial is made by adding Ga³⁺, against a uniform background charge. A real interstitial may take a lower charge than that.", "As the potential relaxes it, without DFT, the interstitial can rest in several forms. Form A is at (0.50, 0.50, 0.00), with 4 Ga at 2.73 Å, 2 As at 2.96 Å and 4 Sb at 3.00 Å. Form B, which is 0.25 eV higher, is at (0.00, 0.00, 0.50), with 4 Ga at 2.61 Å, 4 As at 3.00 Å and 2 Sb at 3.05 Å. Form C, which is 0.29 eV higher, is at (0.50, 0.00, 0.26), with 2 As at 2.58 Å and 2 Sb at 2.71 Å.", "Energies are counted from the interstitial's lowest form, and the potential's values, with the same correction for the cell's size, are in brackets. Those, and the lengths of the hops, come from structures that the potential relaxed and DFT didn't. The interstitial's hop calculated in r²SCAN+rVV10 is one from form A to form C, of 2.58 Å along ⟨201⟩, with its saddle at 1.04 eV (0.90).", "The potential's own energies, on structures that it relaxed and DFT didn't, give 0.90 eV. Taken as they stand, DFT's give a path in the ab plane at 1.04 eV, which includes −0.03 eV for the cell's size, from structures that the potential relaxed and DFT didn't. That figure fails a check, so it may be far off, and doesn't count as a value.", "In the supercell the potential has 0.93 eV for the saddle that limits its own easiest path, and on the same structures, with no atom moved, a second potential, PET-OMat, has 1.12 eV.", "The remaining notes are on the crystal's structure and ground state.", "In r²SCAN+rVV10, a gap as narrow as this crystal's is often half the real one, or less."]}, "run_times": {"this_property": ["The learned potential PET-MAD, relaxations and nudged elastic bands for an interstitial's hops (65 atoms, at least 5 paths, minima and saddles relaxed again with 257 atoms): 81 s on 16 vCPUs (Intel Xeon).", "The learned potential PET-MAD, finite-difference Hessian to precondition DFT's steps, 2 runs (65 atoms): 46 to 52 s each on 4 vCPUs (Intel Xeon).", "r²SCAN+rVV10 single point, 2 runs (65 atoms, 3 k-points, charged cell): 39 to 48 s each on 4 vCPUs (AMD EPYC).", "r²SCAN+rVV10 single point, 2 runs (65 atoms, 3 k-points, charged cell): 13 s each on 16 vCPUs (AMD EPYC).", "Together these used 41 vCPU-minutes."]}}